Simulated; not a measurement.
{"material": "Pbcn W₂C(101) on P6₃/mmc Ti(10-10)", "family": "joints between two conductors", "design": {"substrate": "Ti", "film": "W2C", "fit": 1}, "method": "One abrupt interface between two stoichiometric slabs in vacuum, at 0 K, with the film strained to the substrate. Indices are on the axes of each space group's standard setting. Each crystal was relaxed beforehand in r²SCAN+rVV10 in VASP. The learned potential PET-MAD ranked its faces and endings, and with D3 chose the arrangement, and but for magnetic metals and some other magnets set the film's thinning and inner displacements and each slab's far face, which DFT holds as they are. r²SCAN+rVV10 in our DFT code (PAW, 480 eV, dipole correction) relaxed up to 6 Å on each side of the interface, and the same atoms of each slab alone, for up to three pairs of endings. The values are those of the pair with the highest work of separation less the cost of its two cuts, which is the potential's less what the bare slabs gain in DFT.", "check_against_measurements": {"summary": "The works were compared with published values for 30 pairs. The 6 pairs of solid elements, whose values rest on estimated surface energies, were 0.27 J/m² off (root mean square), but the 24 of a metal on a carbide, nitride or boride, mostly measured as liquid drops and then raised by 28% (the median by which the solid metals' calculated surface energies exceed their liquids' measured surface tensions), were 1.3 J/m² too high on average, and their differences hardly beat predicting none (1.15 against 1.26 J/m²). The work functions of 41 faces, nearly all of elements, were 0.31 eV off, and 0.11 eV too low on average. Works between other compounds, and the distance, are unchecked. About a fifth of the library was added after this comparison: most of its magnets, ordered alloys and semimetals, every crystal of over 24 atoms, and those with Pr, Nd or a noble gas.", "properties": {"work of separation": {"bar": "missed, with an error in a change of 1.18 J/m², against a bar of 0.45 and 1.44 for predicting no change", "least_change_taken_as_resolved": "1.45 J/m²"}, "contact potential": {"bar": "missed, with an error in a change of 0.41 eV, against a bar of 0.30 and 0.82 for predicting no change", "least_change_taken_as_resolved": "0.45 eV"}}}, "warnings": ["Nothing tests how far the two crystals would react in time, or whether this interface could be grown. Other faces, endings or oxygen contents can give very different values."], "caution": "Some of these results are doubtful; see the notes after them.", "substrate": {"formula": "Ti", "space_group": "P6_3/mmc", "lattice_lengths_A": [2.93, 2.93, 4.638], "face": "(10-10)", "cells_in_the_ending": 1, "outer_planes_before_relaxing": "Ti, Ti at 0.8 Å, Ti at 2.5 Å", "bare_work_function_eV": 3.97}, "film": {"formula": "W2C", "space_group": "Pbcn", "lattice_lengths_A": [4.705, 6.063, 5.194], "face": "(101)", "cells_in_the_ending": 1, "outer_planes_before_relaxing": "W, W₂ at 1.2 Å, WC₂ at 1.5 Å, W at 1.7 Å (the cut goes through a plane of W₂, and leaves it partly filled, with W)", "on_the_relaxed_bare_face": "each element's outermost atom lies at a depth of 0.0 Å for W and 0.6 Å for C", "note": "The lattice lengths are the unstrained crystal's, and the bare levels the strained film's.", "bare_work_function_eV": 4.29}, "fit": "2 cells of W₂C(101) on 6 of Ti(10-10), with [010] along [1-210], in 81.5 Å² and 144 atoms; the film is strained by −0.7% and −3.4% in the plane and +2.2% along its normal", "values": {"work_of_separation_J_per_m2": 5.69, "shortest_distance_across_A": 1.98, "contact_potential_eV": 0.31}, "standard_errors": {"work_of_separation_J_per_m2": 0.1, "contact_potential_eV": 0.17, "shortest_distance_across_A": 0.01}, "definitions": {"work_of_separation_J_per_m2": "The energy to part the interface into two relaxed slabs, with the film still strained.", "shortest_distance_across_A": "The shortest distance between an atom of the substrate and one of the film.", "contact_potential_eV": "The film's work function less the substrate's, on the bare faces that join.", "standard_errors": "Rough allowances for tied endings, a field in a slab, charge in r²SCAN's bands or a semimetal's gap on the k-mesh. They aren't statistical, and leave out the method's own error."}, "search": ["the learned potential PET-MAD, with D3's dispersion, relaxed 30 placings of 3 pairs of endings, and has a work of separation of 6.17 J/m² for this one", "Ti ends, before relaxing and in one cell of its face, in Ti, Ti at 0.8 Å, Ti at 2.5 Å", "W₂C ends, before relaxing and in one cell of its face, in W, W₂ at 1.2 Å, WC₂ at 1.5 Å, W at 1.7 Å (the cut goes through a plane of W₂, and leaves it partly filled, with W)"], "other_endings": ["in the same DFT with W₂C ending in W₂, WC₂ at 0.4 Å, W at 0.6 Å, W₂ at 1.8 Å, which ranks 0.12 J/m² behind: contact potential +0.66 eV and work of separation 5.50 J/m², with a bare work function of 4.63 eV for W₂C and C–Ti nearest across (its joined cell's furthest atom, of Ti, moved 1.07 Å)", "in the same DFT with W₂C ending in WC₂, W₂ at 0.5 Å, W₂ at 1.7 Å, WC₂ at 2.1 Å (the cut goes through a plane of W₂C₂, and leaves it partly filled, with WC₂), which ranks 0.37 J/m² behind: contact potential +0.58 eV and work of separation 5.34 J/m², with a bare work function of 4.56 eV for W₂C and C–Ti nearest across (its joined cell's furthest atom, of Ti, moved 2.72 Å; less sure, for a rearranged joined cell)", "another pair of endings ties with the first, in this ranking or in the potential's alone, so its values could have come first"], "bonding": "shortest distance across 1.98 Å (C–Ti, the film's atom first); contacts within 1.17 times their covalent radii and 0.7 Å of both atoms' shortest: C–Ti 7.4 per nm² at 1.98–2.31 Å, W–Ti 19.6 per nm² at 2.60–3.15 Å", "structure": {"cell_A": [[5.86, 0.0, 0.0], [0.0, 13.913, 0.0], [0.0, 0.0, 38.4]], "symbols": "Ti Ti Ti Ti Ti Ti Ti Ti Ti Ti Ti Ti Ti Ti Ti Ti Ti Ti Ti Ti Ti Ti Ti Ti Ti Ti Ti Ti Ti Ti Ti Ti Ti Ti Ti Ti Ti Ti Ti Ti Ti Ti Ti Ti Ti Ti Ti Ti Ti Ti Ti Ti Ti Ti Ti Ti Ti Ti Ti Ti W C C W W W W C C W W W W C C W W W W C C W W W W C C W W W W C C W W W W C C W W W W C C W W W W C C W W W W C C W W W W C C W W W W C C W W W W C C W W W W C C W W W", "substrate_atoms": 60, "positions_from_the_learned_potential_A": [[2.92, 3.48, 7.28], [1.46, 1.16, 8.08], [1.46, 3.48, 9.67], [5.86, 1.16, 10.48], [2.93, 3.48, 12.17], [1.46, 1.16, 13.02], [1.47, 3.53, 14.54], [5.8, 1.14, 15.34], [3.12, 3.55, 16.84], [1.42, 0.94, 17.66], [2.92, 8.12, 7.28], [1.46, 5.8, 8.08], [1.46, 8.12, 9.67], [5.86, 5.8, 10.48], [2.93, 8.12, 12.17], [1.46, 5.8, 13.02], [1.46, 8.18, 14.64], [5.82, 5.93, 15.57], [3.68, 8.03, 17.25], [1.62, 5.69, 18.17], [2.92, 12.76, 7.28], [1.46, 10.44, 8.08], [1.46, 12.76, 9.67], [5.86, 10.44, 10.48], [2.93, 12.75, 12.17], [1.46, 10.43, 13.02], [1.43, 12.66, 14.89], [5.84, 10.35, 15.88], [4.34, 0.99, 17.6], [3.01, 12.54, 17.63], [5.85, 3.48, 7.28], [4.39, 1.16, 8.08], [4.39, 3.48, 9.67], [2.93, 1.16, 10.48], [5.86, 3.48, 12.17], [4.39, 1.16, 13.02], [4.42, 3.52, 14.56], [2.85, 1.12, 15.33], [0.24, 3.54, 16.86], [4.77, 3.07, 19.0], [5.85, 8.12, 7.28], [4.39, 5.8, 8.08], [4.39, 8.12, 9.67], [2.93, 5.8, 10.48], [5.86, 8.12, 12.17], [4.39, 5.8, 13.02], [4.39, 8.2, 14.65], [2.91, 5.92, 15.53], [0.77, 8.1, 17.24], [4.55, 5.73, 18.25], [5.85, 12.76, 7.28], [4.39, 10.44, 8.08], [4.39, 12.76, 9.67], [2.93, 10.44, 10.48], [5.86, 12.75, 12.17], [4.39, 10.43, 13.02], [4.37, 12.63, 14.93], [2.85, 10.34, 16.0], [0.12, 12.5, 17.62], [4.58, 10.17, 18.65], [0.17, 2.36, 30.91], [1.53, 3.82, 31.12], [0.05, 0.33, 30.96], [0.14, 5.31, 30.56], [2.93, 5.06, 30.39], [1.66, 0.35, 29.45], [4.57, 0.44, 29.3], [3.08, 1.81, 29.26], [4.58, 12.26, 29.1], [4.57, 3.2, 28.92], [1.65, 3.24, 28.92], [3.1, 12.41, 27.65], [0.17, 12.43, 27.6], [1.65, 13.87, 27.37], [0.16, 3.41, 27.38], [0.13, 1.35, 27.09], [3.08, 1.42, 27.04], [1.64, 3.54, 25.89], [4.58, 3.61, 25.84], [3.06, 5.01, 25.58], [4.58, 1.53, 25.58], [4.58, 13.36, 25.31], [1.64, 13.44, 25.27], [3.09, 1.62, 24.15], [0.15, 1.69, 24.07], [1.67, 3.12, 23.87], [0.15, 13.53, 23.8], [0.15, 4.53, 23.58], [3.08, 4.6, 23.49], [1.67, 13.64, 22.35], [4.61, 13.69, 22.24], [3.12, 1.18, 22.05], [4.58, 4.7, 22.07], [4.6, 2.6, 21.82], [1.67, 2.63, 21.85], [3.1, 4.91, 20.61], [0.19, 4.88, 20.63], [1.56, 13.11, 19.19], [0.28, 2.76, 20.4], [0.15, 0.69, 20.02], [3.05, 0.61, 19.97], [2.0, 2.99, 19.15], [0.17, 9.31, 30.91], [1.53, 10.77, 31.12], [0.05, 7.28, 30.96], [0.14, 12.26, 30.56], [2.93, 12.02, 30.39], [1.66, 7.31, 29.45], [4.57, 7.39, 29.3], [3.08, 8.77, 29.26], [4.58, 5.3, 29.1], [4.57, 10.16, 28.92], [1.65, 10.2, 28.92], [3.1, 5.46, 27.65], [0.17, 5.48, 27.6], [1.65, 6.92, 27.37], [0.16, 10.37, 27.38], [0.13, 8.31, 27.09], [3.08, 8.38, 27.04], [1.64, 10.5, 25.89], [4.58, 10.57, 25.84], [3.06, 11.97, 25.58], [4.58, 8.49, 25.58], [4.58, 6.4, 25.31], [1.64, 6.48, 25.27], [3.09, 8.6, 24.08], [0.14, 8.68, 24.03], [1.65, 10.07, 23.78], [0.15, 6.61, 23.79], [0.13, 11.46, 23.5], [3.08, 11.53, 23.45], [1.63, 6.74, 22.3], [4.56, 6.81, 22.26], [3.06, 8.2, 21.94], [4.55, 11.65, 21.95], [4.57, 9.6, 21.68], [1.61, 9.66, 21.66], [2.96, 11.85, 20.52], [0.23, 11.87, 20.52], [1.61, 6.34, 20.2], [0.15, 9.8, 20.15], [0.05, 7.72, 19.86], [3.0, 7.82, 19.82], [1.73, 10.02, 18.73]], "relaxed_positions_A": [[2.92, 3.48, 7.28], [1.46, 1.16, 8.08], [1.46, 3.48, 9.67], [5.86, 1.16, 10.48], [2.93, 3.48, 12.17], [1.46, 1.16, 13.02], [1.49, 3.54, 14.58], [5.82, 1.17, 15.37], [3.06, 3.49, 16.85], [1.44, 0.97, 17.7], [2.92, 8.12, 7.28], [1.46, 5.8, 8.08], [1.46, 8.12, 9.67], [5.86, 5.8, 10.48], [2.93, 8.12, 12.17], [1.46, 5.8, 13.02], [1.49, 8.18, 14.67], [5.84, 5.92, 15.55], [3.63, 8.03, 17.38], [1.61, 5.7, 18.2], [2.92, 12.76, 7.28], [1.46, 10.44, 8.08], [1.46, 12.76, 9.67], [5.86, 10.44, 10.48], [2.93, 12.75, 12.17], [1.46, 10.43, 13.02], [1.44, 12.66, 14.87], [5.82, 10.37, 15.85], [4.4, 0.96, 17.66], [3.08, 12.55, 17.7], [5.85, 3.48, 7.28], [4.39, 1.16, 8.08], [4.39, 3.48, 9.67], [2.93, 1.16, 10.48], [5.86, 3.48, 12.17], [4.39, 1.16, 13.02], [4.43, 3.55, 14.57], [2.88, 1.11, 15.36], [0.16, 3.56, 16.87], [4.74, 3.04, 19.05], [5.85, 8.12, 7.28], [4.39, 5.8, 8.08], [4.39, 8.12, 9.67], [2.93, 5.8, 10.48], [5.86, 8.12, 12.17], [4.39, 5.8, 13.02], [4.42, 8.2, 14.71], [2.92, 5.91, 15.58], [0.73, 8.12, 17.29], [4.51, 5.66, 18.24], [5.85, 12.76, 7.28], [4.39, 10.44, 8.08], [4.39, 12.76, 9.67], [2.93, 10.44, 10.48], [5.86, 12.75, 12.17], [4.39, 10.43, 13.02], [4.37, 12.64, 14.89], [2.83, 10.33, 16.07], [0.18, 12.5, 17.66], [4.6, 10.16, 18.69], [0.16, 2.35, 30.96], [1.52, 3.81, 31.17], [0.05, 0.32, 31.01], [0.14, 5.3, 30.61], [2.92, 5.06, 30.44], [1.66, 0.34, 29.5], [4.57, 0.43, 29.35], [3.08, 1.81, 29.31], [4.58, 12.25, 29.15], [4.57, 3.19, 28.97], [1.65, 3.23, 28.97], [3.1, 12.41, 27.7], [0.17, 12.42, 27.65], [1.65, 13.87, 27.42], [0.15, 3.4, 27.43], [0.13, 1.34, 27.14], [3.08, 1.41, 27.09], [1.64, 3.53, 25.94], [4.58, 3.6, 25.89], [3.06, 5.0, 25.63], [4.57, 1.52, 25.63], [4.58, 13.35, 25.36], [1.64, 13.43, 25.32], [3.07, 1.64, 24.2], [0.14, 1.7, 24.13], [1.65, 3.12, 23.91], [0.14, 13.54, 23.84], [0.15, 4.54, 23.63], [3.08, 4.6, 23.55], [1.66, 13.66, 22.42], [4.6, 13.7, 22.3], [3.11, 1.2, 22.12], [4.57, 4.72, 22.12], [4.6, 2.63, 21.91], [1.69, 2.65, 21.88], [3.09, 4.91, 20.67], [0.18, 4.88, 20.7], [1.58, 13.16, 19.24], [0.26, 2.77, 20.44], [0.19, 0.71, 20.12], [3.07, 0.63, 20.05], [2.04, 3.02, 19.2], [0.16, 9.31, 30.96], [1.52, 10.76, 31.17], [0.05, 7.27, 31.01], [0.14, 12.26, 30.61], [2.92, 12.01, 30.44], [1.66, 7.3, 29.5], [4.57, 7.38, 29.35], [3.08, 8.76, 29.31], [4.58, 5.3, 29.15], [4.57, 10.15, 28.97], [1.65, 10.19, 28.97], [3.1, 5.45, 27.7], [0.17, 5.47, 27.65], [1.65, 6.91, 27.42], [0.15, 10.36, 27.43], [0.13, 8.3, 27.14], [3.08, 8.37, 27.09], [1.64, 10.49, 25.94], [4.58, 10.56, 25.89], [3.06, 11.96, 25.63], [4.57, 8.48, 25.63], [4.58, 6.39, 25.36], [1.64, 6.47, 25.32], [3.08, 8.62, 24.14], [0.12, 8.68, 24.09], [1.64, 10.08, 23.83], [0.15, 6.61, 23.84], [0.11, 11.46, 23.55], [3.08, 11.53, 23.51], [1.63, 6.73, 22.34], [4.58, 6.82, 22.33], [3.06, 8.21, 22.02], [4.55, 11.66, 21.99], [4.57, 9.61, 21.73], [1.61, 9.68, 21.71], [2.94, 11.84, 20.6], [0.24, 11.88, 20.57], [1.59, 6.35, 20.23], [0.16, 9.78, 20.2], [-0.02, 7.69, 19.91], [2.98, 7.83, 19.92], [1.75, 9.99, 18.78]], "largest_force_eV_per_A": 0.073}, "notes_on_the_results": {"warnings": ["The joined cell has rearranged, moving an atom of Ti in Ti by 2.7 Å, and another search could end elsewhere."]}, "run_times": ["structure search with the learned potential PET-MAD and D3 (144 atoms): 367 s on 16 vCPUs (AMD EPYC).", "r²SCAN+rVV10 relaxation of a slab in our DFT code, 7 runs (60 to 144 atoms): 68 to 1,484 s each on 16 vCPUs (AMD EPYC, Intel Xeon).", "r²SCAN+rVV10 single point of a slab in our DFT code, 7 runs (60 to 144 atoms): 19 to 680 s each on 16 vCPUs (AMD EPYC, Intel Xeon)."]}